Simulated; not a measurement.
{"formula": "TlBr", "space_group": "Pm-3m", "property": "relaxed structure and ground state", "method": {"name": "LAK", "program": "VASP 6.6.1", "in_general": "The crystal is relaxed with density functional theory in VASP, a plane-wave PAW code, using LAK, a meta-GGA functional, with spin. DFT starts from a learned potential's guess (PET-MAD or PET-OMat) where that lies near the starting structure, and from the starting structure too where the guess goes far. A few collinear magnetic orders are tried wherever a moment survives, and the relaxation keeps the starting symmetry unless such an order lowers it. All this is at 0 K, for perfectly ordered crystals, without zero-point energy, spin–orbit coupling, a Hubbard U or long-range dispersion forces. VASP gives the energies, forces and stresses, and our own optimiser moves the atoms and the cell, with the stress corrected for the finite cutoff.", "caveats": ["Spin–orbit coupling, which is left out, may narrow this gap. In our tests on 202 insulators with thallium, pooled over methods from PBE and r²SCAN to hybrids and G₀W₀, it took 0.15 eV off the gap in the median, and up to 1.0."]}, "structure": {"cell": {"a": 4.089}, "sites": [["Tl", "1a", 0, 0, 0], ["Br", "1b", 0.5, 0.5, 0.5]], "relaxed_in": "LAK", "starting_structure": "a measured one from the Crystallography Open Database", "before_relaxation": {"space_group": "Pm-3m", "cell": {"a": 3.98}, "sites": [["Tl", "1a", 0, 0, 0], ["Br", "1b", 0.5, 0.5, 0.5]]}}, "values": {"volume_Å3_per_atom": 34.18, "density_g_per_cm3": 6.91, "formation_energy_eV_per_atom": -1.082, "band_gap_eV": 2.69, "least_direct_gap_eV": 2.69, "magnetic_order": "none"}, "measured": ["Measured at an unlisted temperature: a = 3.980 Å (Wyckoff, Crystal Structures, volume 1, 1963; COD 9008825). The relaxed volume is 8.4% larger."], "notes_on_the_results": {"notes": ["Relaxed TlBr: space group Pm-3m, 2 atoms in the primitive cell, 34.18 Å³ per atom, 6.91 g/cm³", "Neighbours: Tl has 8 Br at 3.54 Å [TlBr₈ cube]. Br has 8 Tl at 3.54 Å.", "Formation energy: −1.082 eV per atom, from hcp Tl (space group P6_3/mmc) and solid Br₂ (space group Cmce).", "Magnetism: no moments survive from a start with parallel spins.", "Band gap (LAK): 2.69 eV, direct, at X. Spin–orbit coupling, which is left out, may narrow this gap. In our tests on 202 insulators with thallium, pooled over methods from PBE and r²SCAN to hybrids and G₀W₀, it took 0.15 eV off the gap in the median, and up to 1.0."]}, "run_times": {"this_calculation": ["VASP, LAK single point (2 atoms, 5×5×5 k-mesh, spin-polarised, light settings): 30 s on 4 vCPUs (AMD EPYC).", "The learned potential PET-OMat, finite-difference Hessian to precondition DFT's relaxation, 2 runs (2 atoms): 9 to 10 s each on 4 vCPUs (AMD EPYC).", "VASP, LAK relaxation, 2 runs (2 atoms): 65 s (250 k-points, 3 steps) and 79 s (5×5×5 k-mesh, 4 steps) on 4 vCPUs (AMD EPYC).", "VASP, LAK single point with band energies (2 atoms, 128 k-points, bands at 70 k-points): 60 s on 4 vCPUs (AMD EPYC).", "Together these used 17 vCPU-minutes."]}}